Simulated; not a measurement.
{"material": "amorphous SiO₂/largely crystalline HfO₂ with an oxide layer of 75% Lu and 25% Dy", "family": "dipole layers between amorphous silica and largely crystalline hafnia", "design": {"dopant": "Dy", "codopant": "Lu", "share": 75}, "added_cations_1e14_per_cm2": {"Dy": 1.81, "Lu": 5.44}, "method": "Learned potentials made this structure. NEP89 quenched the two films, and PET-MAD relaxed them, and then, with every mass set to 25 u, melted the middle of the stack at 5000 K, held it at 3200 K for 4.5 ps, cooled it to 1400 K in 9 ps and then to 100 K, and relaxed it. r²SCAN in our DFT code at 500 eV (PAW, Γ point, dipole correction) then relaxed it for up to 12 steps, towards 0.12 eV/Å. Atoms tagged 0 stayed where the potentials put them, and those tagged 2 moved as one body. The undoped stacks' and crystalline oxides' values were calculated beforehand in our DFT code, with the same PAW files. A threshold shift is the vacuum step of a blank, which is the same stack with a layer of HfO₂, less this stack's. The learned potential is poor for open 4f shells, so it melted Y in place of Dy, and only the DFT relaxation tells the two apart. There Dy is trivalent, with its 4f electrons held in the core, so their levels are left out of the gap.", "check_against_measurements": "This method missed its check: for six elements, differences between mean shifts were 0.32 V off, where 0.25 was allowed and predicting no change gives 0.44. That supports a large change's direction, and not its size. The other quantities are unchecked. Measured with Dy alone, in other stacks: about −0.25 V from a 1 nm cap, of which an unknown share reached the interface (Van Elshocht et al., Journal of Vacuum Science and Technology B 27, 209, 2009). No measured shift was compared for Lu.", "limits": "There is no silicon channel, gate metal or fixed charge, and the layer was put at the interface by hand. The potentials have no explicit long-range electrostatics. PET-MAD's energies favour large dipoles more than r²SCAN's do, so it probably exaggerates differences between layers. The slab's free faces can set its gap. The melt's height is fixed by an assumed volume for each oxide, which the added thickness mostly repeats.", "note": "This is one small glass. Its step scatters from glass to glass by 0.6 to 1.2 V, depending on the layer, so only the mean of many is a prediction. A state's shares are as our DFT code divides it among the atoms, and another division would give other shares.", "caution": "Some of these results are doubtful; see the notes after them.", "zero_of_the_shifts": "The blank only adds HfO₂ to HfO₂, which should shift nothing, yet its vacuum step lies 0.26 ± 0.05 V from that of the stack with no layer, for an unknown cause. So the zero of these shifts is unsure by about that much, and those from the blank were mostly more negative than the measured ones.", "threshold_shift_of_all_cells_V": {"mean": -0.384, "standard_error": 0.072, "cells": 127, "mean_from_the_stack_with_no_layer": -0.117}, "r2SCAN": {"vacuum_step_hafnia_less_silica_eV": -0.341, "slab_gap_eV": 4.054, "highest_filled_state_shares": {"Si": 0.0, "O": 0.95, "Hf": 0.05, "Lu": 0.0, "Dy": 0.0}, "lowest_empty_state_shares": {"Si": 0.11, "O": 0.65, "Hf": 0.04, "Lu": 0.15, "Dy": 0.04}, "threshold_shift_V": -1.168, "largest_force_left_eV_per_angstrom": 0.071, "dopants": {"Dy": {"effective_coordination_number": 5.24, "oxygen_bond_angstrom": 2.303, "share_of_its_oxygens_on_Si": 0.5, "share_of_its_oxygens_on_Hf": 0.5}, "Lu": {"effective_coordination_number": 4.64, "oxygen_bond_angstrom": 2.19, "share_of_its_oxygens_on_Si": 0.65, "share_of_its_oxygens_on_Hf": 0.42}}, "Si_O_Si_bridges": 40, "oxygens_on_one_Si": 16, "O_O_bonds": 0}, "structure_from_the_learned_potentials": {"cell_angstrom": [10.5, 10.5, 29.0], "elements": "Si O O O O O O Si O Si O O Si O Si Si O O O O O O O Si O Si Si Si O Si O O Si O Si O O O Si Si O O O O O O Si Si O O O O O O Si Si O O O O O Si Si O O O O Si O Si O Si O Hf Hf O Hf Hf Hf O O Hf Hf O O Hf Hf O Hf O O O O O O O Hf O Hf Hf O O O Hf O O O O O O Hf O O Hf O O O Hf O O O Hf O O O Hf O Hf O O O O O O O Hf Hf O Hf Hf O O O O O O O O O O O O Lu Lu Dy O Lu Lu Lu O O O Lu Dy", "tags": "00010101010100010110011010101001110000010110100111100011001011001011111012222121222122121121212221111221221122111111122222211221112121211221211111111111111111111111", "positions_angstrom": [[4.192, 7.309, 6.234], [10.113, 2.678, 6.91], [5.676, 0.878, 5.112], [10.124, 3.373, 11.658], [7.445, 2.252, 6.618], [2.858, 7.607, 15.887], [2.158, 2.069, 6.389], [2.113, 5.654, 12.266], [2.629, 6.923, 6.007], [2.249, 0.781, 13.954], [1.363, 6.406, 8.335], [1.992, 8.554, 10.015], [7.486, 5.762, 8.569], [6.693, 7.176, 8.456], [5.198, 10.013, 5.931], [8.112, 0.34, 9.652], [8.448, 8.192, 6.368], [7.749, 5.198, 10.04], [5.041, 4.771, 12.094], [10.499, 6.681, 5.967], [5.989, 3.708, 5.245], [4.734, 1.092, 11.703], [10.373, 7.097, 10.554], [3.377, 1.341, 7.185], [8.654, 6.229, 12.496], [1.363, 6.176, 6.707], [8.125, 0.49, 12.489], [5.959, 2.256, 5.995], [6.095, 3.259, 10.423], [1.162, 3.162, 7.071], [6.44, 9.789, 6.953], [9.424, 1.964, 16.078], [1.363, 7.097, 9.811], [8.852, 0.134, 11.083], [8.837, 1.728, 7.215], [5.156, 6.067, 5.875], [8.263, 9.516, 8.771], [6.666, 4.734, 7.615], [5.213, 7.354, 9.072], [8.421, 2.034, 14.776], [4.788, 8.552, 5.328], [7.258, 1.9, 12.115], [4.919, 5.782, 9.65], [4.737, 2.256, 7.095], [6.534, 0.662, 9.905], [1.644, 3.34, 8.626], [6.424, 5.077, 6.021], [6.018, 1.733, 11.0], [7.02, 9.906, 12.965], [3.688, 3.444, 10.07], [8.741, 3.576, 14.298], [8.926, 6.031, 7.885], [8.643, 1.626, 8.823], [3.774, 10.405, 6.601], [4.746, 5.637, 13.455], [4.916, 4.419, 10.493], [4.245, 7.67, 7.832], [7.83, 5.786, 5.52], [4.932, 8.438, 10.229], [1.404, 4.589, 6.384], [1.414, 10.37, 15.021], [9.984, 7.081, 12.128], [8.938, 6.659, 6.375], [8.978, 0.225, 6.603], [9.807, 8.431, 13.002], [2.813, 1.052, 8.682], [2.214, 5.996, 10.709], [2.512, 2.456, 9.611], [1.755, 1.907, 10.912], [1.04, 2.82, 12.11], [3.31, 6.386, 13.115], [8.029, 9.513, 7.161], [9.897, 3.861, 18.137], [9.476, 1.443, 23.461], [4.228, 9.276, 22.36], [0.729, 7.837, 23.884], [5.977, 1.441, 23.461], [9.054, 7.617, 17.113], [9.476, 6.692, 23.46], [5.751, 9.632, 18.209], [2.478, 8.16, 22.067], [7.726, 9.279, 22.363], [2.477, 6.689, 23.457], [4.264, 9.598, 20.253], [0.724, 5.397, 23.826], [0.727, 4.026, 22.358], [9.406, 5.215, 19.559], [7.722, 5.399, 23.833], [5.8, 3.988, 19.264], [1.57, 2.438, 16.89], [7.728, 2.591, 23.887], [0.237, 7.684, 15.975], [5.977, 2.912, 22.072], [7.879, 6.814, 18.726], [7.728, 7.84, 23.888], [4.226, 7.838, 23.886], [7.726, 4.029, 22.361], [1.204, 4.933, 15.834], [6.209, 7.828, 19.158], [1.598, 6.554, 17.122], [7.553, 9.195, 20.198], [2.477, 2.909, 22.066], [4.225, 2.588, 23.886], [6.118, 0.438, 19.739], [7.722, 0.15, 23.836], [9.465, 0.19, 21.876], [4.921, 6.474, 19.757], [7.713, 7.846, 15.67], [0.729, 2.588, 23.885], [2.472, 0.185, 21.875], [2.463, 10.366, 19.682], [10.419, 6.538, 18.339], [2.582, 7.378, 18.668], [9.882, 4.07, 16.11], [2.698, 1.79, 19.537], [0.827, 6.44, 12.904], [4.097, 4.12, 20.274], [0.728, 9.276, 22.359], [9.476, 8.164, 22.072], [5.972, 0.189, 21.876], [0.724, 0.147, 23.828], [4.227, 4.027, 22.359], [2.474, 5.435, 21.874], [7.936, 1.188, 19.64], [8.528, 5.476, 16.367], [5.977, 6.689, 23.46], [5.971, 5.438, 21.874], [3.062, 5.849, 19.844], [9.454, 9.511, 17.794], [0.719, 9.47, 20.273], [4.227, 0.146, 23.831], [2.491, 4.764, 18.14], [5.978, 8.162, 22.072], [5.406, 4.403, 17.378], [9.465, 5.439, 21.875], [1.292, 2.948, 18.834], [9.368, 10.369, 19.671], [9.477, 2.913, 22.072], [2.477, 1.44, 23.459], [4.144, 8.914, 16.9], [4.227, 5.396, 23.83], [6.861, 1.728, 14.967], [7.684, 4.272, 20.084], [0.221, 1.196, 18.901], [3.451, 1.694, 14.601], [1.142, 1.823, 13.364], [0.713, 4.384, 20.246], [9.059, 0.93, 13.707], [5.989, 6.594, 13.828], [2.046, 4.072, 12.502], [4.586, 4.765, 14.799], [4.789, 9.657, 15.277], [8.244, 4.205, 11.795], [6.34, 5.872, 16.063], [3.31, 3.625, 16.205], [5.471, 2.11, 19.014], [7.657, 7.95, 13.64], [5.325, 0.683, 14.032], [3.452, 9.812, 10.78], [5.43, 7.333, 17.282], [2.565, 10.043, 17.678], [2.751, 10.087, 12.898], [0.485, 0.518, 16.844], [1.494, 8.309, 14.279]]}, "structure_after_r2SCAN": {"cell_angstrom": [10.5, 10.5, 29.0], "elements": "Si O O O O O O Si O Si O O Si O Si Si O O O O O O O Si O Si Si Si O Si O O Si O Si O O O Si Si O O O O O O Si Si O O O O O O Si Si O O O O O Si Si O O O O Si O Si O Si O Hf Hf O Hf Hf Hf O O Hf Hf O O Hf Hf O Hf O O O O O O O Hf O Hf Hf O O O Hf O O O O O O Hf O O Hf O O O Hf O O O Hf O O O Hf O Hf O O O O O O O Hf Hf O Hf Hf O O O O O O O O O O O O Lu Lu Dy O Lu Lu Lu O O O Lu Dy", "tags": "00010101010100010110011010101001110000010110100111100011001011001011111012222121222122121121212221111221221122111111122222211221112121211221211111111111111111111111", "positions_angstrom": [[4.192, 7.309, 6.234], [10.113, 2.678, 6.91], [5.676, 0.878, 5.112], [10.02, 3.331, 11.568], [7.445, 2.252, 6.618], [2.686, 7.425, 15.734], [2.158, 2.069, 6.389], [1.986, 5.566, 12.227], [2.629, 6.923, 6.007], [2.062, 0.7, 13.854], [1.363, 6.406, 8.335], [1.911, 8.499, 10.023], [7.486, 5.762, 8.569], [6.693, 7.176, 8.456], [5.198, 10.013, 5.931], [8.074, 0.343, 9.628], [8.448, 8.192, 6.368], [7.696, 5.188, 10.035], [4.979, 4.7, 12.046], [10.499, 6.681, 5.967], [5.989, 3.708, 5.245], [4.62, 1.076, 11.562], [10.274, 7.037, 10.509], [3.377, 1.341, 7.185], [8.539, 6.13, 12.46], [1.363, 6.176, 6.707], [7.962, 0.377, 12.435], [5.959, 2.256, 5.995], [6.064, 3.234, 10.357], [1.162, 3.162, 7.071], [6.44, 9.789, 6.953], [9.187, 1.824, 15.997], [1.28, 7.049, 9.816], [8.772, 0.097, 11.064], [8.837, 1.728, 7.215], [5.156, 6.067, 5.875], [8.263, 9.516, 8.771], [6.666, 4.734, 7.615], [5.213, 7.354, 9.072], [8.19, 1.877, 14.708], [4.788, 8.552, 5.328], [7.131, 1.806, 12.06], [4.888, 5.784, 9.627], [4.737, 2.256, 7.095], [6.484, 0.656, 9.805], [1.644, 3.34, 8.626], [6.424, 5.077, 6.021], [5.934, 1.702, 10.905], [6.824, 9.796, 12.829], [3.662, 3.428, 10.052], [8.513, 3.398, 14.158], [8.926, 6.031, 7.885], [8.643, 1.626, 8.823], [3.774, 10.405, 6.601], [4.613, 5.544, 13.396], [4.894, 4.405, 10.442], [4.245, 7.67, 7.832], [7.83, 5.786, 5.52], [4.911, 8.44, 10.214], [1.404, 4.589, 6.384], [1.227, 10.259, 14.881], [9.852, 6.996, 12.075], [8.938, 6.659, 6.375], [8.978, 0.225, 6.603], [9.661, 8.35, 12.928], [2.813, 1.052, 8.682], [2.107, 5.912, 10.677], [2.492, 2.444, 9.61], [1.682, 1.876, 10.862], [0.917, 2.758, 12.043], [3.191, 6.306, 13.044], [8.029, 9.513, 7.161], [9.687, 3.704, 17.962], [9.232, 1.239, 23.277], [3.985, 9.072, 22.176], [0.486, 7.634, 23.701], [5.734, 1.237, 23.278], [8.907, 7.464, 16.98], [9.232, 6.488, 23.276], [5.514, 9.456, 18.038], [2.234, 7.956, 21.884], [7.482, 9.075, 22.179], [2.234, 6.485, 23.273], [4.021, 9.397, 20.066], [0.48, 5.193, 23.643], [0.484, 3.822, 22.175], [9.178, 5.032, 19.387], [7.478, 5.195, 23.65], [5.575, 3.798, 19.128], [1.323, 2.283, 16.721], [7.485, 2.388, 23.703], [0.083, 7.567, 15.836], [5.734, 2.708, 21.888], [7.659, 6.606, 18.52], [7.485, 7.637, 23.704], [3.983, 7.634, 23.702], [7.482, 3.825, 22.178], [1.053, 4.769, 15.656], [5.987, 7.63, 18.972], [1.416, 6.387, 16.969], [7.328, 8.997, 20.011], [2.234, 2.705, 21.882], [3.982, 2.384, 23.702], [5.877, 0.252, 19.565], [7.479, -0.054, 23.652], [9.222, -0.014, 21.692], [4.726, 6.256, 19.576], [7.541, 7.729, 15.58], [0.486, 2.384, 23.701], [2.229, -0.019, 21.691], [2.222, 10.167, 19.519], [10.24, 6.362, 18.192], [2.42, 7.212, 18.492], [9.732, 3.899, 15.96], [2.472, 1.585, 19.348], [0.691, 6.345, 12.845], [3.841, 3.927, 20.086], [0.484, 9.072, 22.175], [9.232, 7.96, 21.888], [5.729, -0.015, 21.692], [0.48, -0.057, 23.645], [3.984, 3.823, 22.175], [2.23, 5.231, 21.69], [7.686, 1.009, 19.474], [8.41, 5.333, 16.166], [5.734, 6.486, 23.277], [5.728, 5.234, 21.69], [2.848, 5.665, 19.682], [9.256, 9.354, 17.64], [0.473, 9.271, 20.091], [3.984, -0.057, 23.647], [2.277, 4.602, 17.977], [5.735, 7.959, 21.888], [5.222, 4.234, 17.251], [9.221, 5.235, 21.691], [1.08, 2.767, 18.682], [9.129, 10.208, 19.515], [9.233, 2.71, 21.888], [2.234, 1.236, 23.275], [3.927, 8.75, 16.762], [3.983, 5.192, 23.646], [6.634, 1.557, 14.876], [7.469, 4.079, 19.907], [-0.022, 1.044, 18.762], [3.261, 1.608, 14.5], [0.94, 1.733, 13.275], [0.482, 4.192, 20.073], [8.862, 0.751, 13.691], [5.845, 6.5, 13.775], [1.93, 3.986, 12.476], [4.436, 4.636, 14.703], [4.537, 9.52, 15.13], [8.119, 4.101, 11.798], [6.196, 5.702, 15.972], [3.098, 3.48, 16.067], [5.228, 1.924, 18.853], [7.501, 7.853, 13.561], [5.103, 0.539, 13.9], [3.372, 9.795, 10.714], [5.208, 7.159, 17.118], [2.317, 9.856, 17.507], [2.644, 10.058, 12.794], [0.266, 0.332, 16.717], [1.367, 8.199, 14.182]]}, "notes_on_the_results": {"known_limit": "Where our DFT code holds a lanthanide's 4f shell in the core, it uses pslibrary's PAW files with an added f projector. That projector was set by agreement with VASP, so a repeat in VASP isn't wholly independent. "}, "run_times": ["melt and quench of 2 cells with the learned potential PET-MAD, 64 runs (164 atoms): 2,667 to 5,602 s each on 4 vCPUs (AMD EPYC, Intel Xeon).", "r²SCAN relaxation in our DFT code, 127 runs (164 atoms): 112 to 2,844 s each on 16 vCPUs (AMD EPYC, Intel Xeon).", "HSE06 single point in our DFT code, 4 runs (164 atoms): 563 to 2,771 s each on 16 vCPUs (AMD EPYC, Intel Xeon)."]}